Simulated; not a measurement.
{"title": "H* + H* → H₂(g), at the two atoms of one dimer (Si–H and C–H) on Si(001)-2×1", "sort": "recombinative desorption", "process": "epitaxy on Si from the vapour, or its doping, pretreatment or contamination", "equation": "H* + H* → H₂(g)", "surface": "Si(001)-2×1: rows of dimers, eight to a cell. It is clean but for the reacting site. The site is the two atoms of one dimer (Si and C), which each bear H. In the equation, * marks a group on the surface.", "series": [{"series": "recombinative desorption, as the site's atoms change (reaction: H* + H* → H₂(g); crystal: Si; face: (001)-2×1; cover of the other sites: none; site: the two atoms of one dimer)", "what_changes": "the site's atoms", "here": "at the two atoms of one dimer (Si–H and C–H)"}, {"series": "recombinative desorption, as the reaction changes (crystal: Si; face: (001)-2×1; cover of the other sites: none; site: the two atoms of one dimer; site's atoms: Si and C)", "what_changes": "the reaction", "here": "H* + H* → H₂(g), at the two atoms of one dimer (Si–H and C–H)"}, {"series": "recombinative desorption, as the cover of the other sites changes (reaction: H* + H* → H₂(g); crystal: Si; face: (001)-2×1; at the two atoms of one dimer (Si–H and C–H))", "what_changes": "the cover of the other sites", "here": "none"}, {"series": "recombinative desorption, as the site changes (reaction: H* + H* → H₂(g); crystal: Si; face: (001)-2×1; cover of the other sites: none; site's atoms: Si and C)", "what_changes": "the site", "here": "at the two atoms of one dimer (Si–H and C–H)"}], "method": {"slab": "The slab has 7 atomic layers, and was built at the bulk's r²SCAN+rVV10 lattice constants. Its lowest two layers are held, as is the underside's ending of H. The top's reconstruction and cover were chosen, and weren't tested against others. For this record DFT relaxed all but the 64 held atoms of the slab's 146 (Si₁₁₁CH₃₄), in a periodic cell of 15.37 by 15.37 Å at 90° (2.36 nm²) that is 22.5 Å high.", "dft": "Plane-wave PAW DFT in our DFT code, with a cutoff of 510 eV (around which the plane waves fade out), the single k-point (0.25, 0.25), Gaussian smearing of 0.02 eV and a dipole correction. Each gas is one molecule in a box, at the same cutoff. Structures were converged on r²SCAN+rVV10's own forces, to 0.03 eV/Å unless a doubt says otherwise, by our optimiser, in which a learned potential only chooses the next point. Each energy is then a single point with a search for lower electronic states, magnetic ones included. The values in HSE06-D3(BJ), rev-vdW-DF2 and RPBE are such single points on r²SCAN+rVV10's structures, and not those methods' own minima or saddles. RPBE has no dispersion term, so can put a state that dispersion binds, as it does a large adsorbed molecule, far too high.", "search": "Paths were searched with the potential PET-MAD (PET-MAD-S 1.6, learned from r²SCAN without spin), with D3(BJ) added. From 3 choices of reacting atoms it relaxed 95 poses with the bonds half made, tried to climb from 3 of them to saddles, and drove the bonds from 10 other starts, and found 12 paths, repeats included. One of the lowest paths was then tried in DFT. Each saddle has a negative curvature in DFT, and was followed down on both sides. A lower path, or another reaction altogether, may exist.", "zero_point_terms": "They are harmonic, from the vibrations of 8 atoms at and around the reacting bonds, with all the others held. Each is for r²SCAN+rVV10's own states, and needn't suit a method whose value is between others."}, "known_errors": ["This sort of step missed our check against measurements. Against 6 measured barriers to the desorption of H₂ from Si, Ge and diamond, and of HCl and HBr from Ge, with zero-point terms added and the lowest of our mechanisms for each, r²SCAN+rVV10 was off by 0.33 eV on average (15% of their mean size), and too high in 4. On the same structures the error was 0.34 eV (15%) in HSE06-D3(BJ), 0.43 eV (19%) in rev-vdW-DF2, 0.49 eV (21%) in RPBE. Of 8 differences over 0.3 eV between those cases, r²SCAN+rVV10 had the right sign in 8, and was off by 0.63 eV (39%) on average. Most of the references rest on desorption peaks with an assumed prefactor, and are uncertain by about 15%. The largest misses, on diamond, are each for one mechanism. ", "In 94 random steps of this kind, a second search with two to four times the tries found a path more than 0.1 eV lower, or one with no barrier, in 6, where barriers averaged 1.0 eV. Six slower ones hadn't ended, and neither search can find a mechanism that wasn't among its routes.", "On our structures, mostly of non-metals, VASP's single points repeated 133 of r²SCAN+rVV10's barriers to 0.008 eV on average (1% of their mean size), and 159 reaction energies to 0.012 eV (1%). A finer k-mesh moved such values by under 0.01 eV on average (under 1%), and by 0.17 eV at most.", "Energies are electronic ones, extrapolated to no smearing, with no zero-point, thermal or entropy terms and no spin–orbit coupling. They hold for this slab and coverage, and the slab's size wasn't varied for this case."], "reacting_bonds": {"site_and_mechanism": "the two groups join and leave", "bonds_to_form": ["H145–H146"], "bonds_to_break": ["Si11–H145", "C12–H146"], "pairs_that_the_search_drew_together": ["C12–H145"]}, "outcome": "One saddle was found on the path.", "values": [{"quantity": "barrier", "definition": "The energy of the saddle less that of the surface before the step.", "eV": {"r²SCAN+rVV10": 2.78, "HSE06-D3(BJ)": 2.81, "rev-vdW-DF2": 2.66, "RPBE": 2.68}, "agreement": "The slab's 3 methods with dispersion span 0.15 eV, or 5% of r²SCAN+rVV10's value.", "zero_point_term_to_add_eV": {"r²SCAN+rVV10": -0.15}}, {"quantity": "reverse barrier", "definition": "The energy of the saddle less that of the path's end.", "eV": {"r²SCAN+rVV10": 0.63, "HSE06-D3(BJ)": 0.6, "rev-vdW-DF2": 0.74, "RPBE": 0.81}, "agreement": "The slab's 3 methods with dispersion span 0.14 eV, or 22% of r²SCAN+rVV10's value.", "zero_point_term_to_add_eV": {"r²SCAN+rVV10": 0.05}}, {"quantity": "reaction energy", "definition": "The energy of the products apart less that of the surface before the step. It's negative where the step releases energy. The surface after is the lowest of 3 relaxed forms.", "eV": {"r²SCAN+rVV10": 2.19, "HSE06-D3(BJ)": 2.28, "rev-vdW-DF2": 1.97, "RPBE": 1.85}, "agreement": "The slab's 3 methods with dispersion agree on the sign, and span 0.31 eV, or 14% of r²SCAN+rVV10's value. RPBE, without dispersion, has the same sign as r²SCAN+rVV10.", "zero_point_term_to_add_eV": {"r²SCAN+rVV10": -0.24}}, {"quantity": "reaction energy before anything leaves", "definition": "The energy of the path's end less that of the surface before the step.", "eV": {"r²SCAN+rVV10": 2.15, "HSE06-D3(BJ)": 2.21, "rev-vdW-DF2": 1.93, "RPBE": 1.87}, "agreement": "The slab's 3 methods with dispersion agree on the sign, and span 0.28 eV, or 13% of r²SCAN+rVV10's value. RPBE, without dispersion, has the same sign as r²SCAN+rVV10.", "zero_point_term_to_add_eV": {"r²SCAN+rVV10": -0.2}}, {"quantity": "desorption energy of what leaves", "definition": "The energy of the products apart less that of the path's end. It includes the surface's relaxation afterwards, and no barrier to it was searched for.", "eV": {"r²SCAN+rVV10": 0.04, "HSE06-D3(BJ)": 0.07, "rev-vdW-DF2": 0.05, "RPBE": -0.02}, "agreement": "The slab's 3 methods with dispersion agree on the sign, and span 0.03 eV.", "zero_point_term_to_add_eV": {"r²SCAN+rVV10": -0.03}}], "rate_constants": {"about": "log₁₀ of rates in s⁻¹ over one saddle at one site, by harmonic transition-state theory. Each takes its method's energies, and r²SCAN+rVV10's quantum vibrations of the atoms that the zero-point terms cover, with those under 50 cm⁻¹ raised to that. The spread is that of the methods with dispersion. It isn't the whole error, since tunnelling, other paths, anharmonic motion and the other atoms' entropy are left out. None is given where a barrier is too low for the theory, or from a molecule that the method binds by under 3kT. They haven't been checked against measurements, and aren't rates of growth or etching.", "tables": [{"of": "From the surface before the step over the saddle.", "rates": [{"celsius": 400, "log10_per_second": {"r²SCAN+rVV10": -6.4, "HSE06-D3(BJ)": -6.7, "rev-vdW-DF2": -5.5, "RPBE": -5.6}, "spread_in_decades": 1.2}, {"celsius": 600, "log10_per_second": {"r²SCAN+rVV10": -1.8, "HSE06-D3(BJ)": -2.0, "rev-vdW-DF2": -1.1, "RPBE": -1.2}, "spread_in_decades": 0.9}, {"celsius": 800, "log10_per_second": {"r²SCAN+rVV10": 1.1, "HSE06-D3(BJ)": 0.9, "rev-vdW-DF2": 1.7, "RPBE": 1.6}, "spread_in_decades": 0.8}, {"celsius": 1000, "log10_per_second": {"r²SCAN+rVV10": 3.1, "HSE06-D3(BJ)": 3.0, "rev-vdW-DF2": 3.6, "RPBE": 3.5}, "spread_in_decades": 0.6}]}]}, "notes": ["HSE06-D3(BJ)'s values are less sure, since the program warned of the surface before the step, the saddle, the path's end and the surface after the step (dispersion reference change)."], "states": {"about": "All of these are r²SCAN+rVV10's, unless a key names another method. An atom's number is its place in the cell, and a bonded neighbour is any atom within about 1.3 times the sum of the covalent radii, which at a saddle can be a mere contact. Energies count from the surface before the step, with any arriving gas far away. An imaginary wavenumber is from DFT's curvature along a direction that the optimiser's model gave, so its size is a lower limit. Stiff vibrations are the harmonic ones above 1300 cm⁻¹, of the atoms around the reacting bonds alone. Bader's charges are left out where their basins were doubtful, and on a slab with covalent bonds between like atoms, where their signs can mislead. Löwdin's are on another scale, and are too positive by the electrons that their orbitals miss, as their mean shows. A slab's gap and edges are those of the whole thin slab at its k-points, surface states and underside included, so they aren't the material's own. Those points omit Γ, so they can overstate even the slab's gap, and serve only to compare states. Where a molecule has no bound empty level, its LUMO is a state of its box. The dipole is the whole cell's, and is positive where its positive end is on top.", "in_order": [{"state": "the surface before the step", "is": "a minimum", "energy_eV": 0.0, "lengths_Å": {"H145–H146": 2.67, "Si11–H145": 1.49, "C12–H146": 1.1, "C12–H145": 2.77}, "stiff_vibrations_per_cm": [2165, 3023], "bonded_neighbours_Å": {"Si11": "H145 1.49, C12 1.99, Si27 2.38, Si23 2.38", "C12": "H146 1.10, Si28 1.94, Si24 1.94, Si11 1.99", "H145": "Si11 1.49", "H146": "C12 1.10"}, "loewdin_charges_e": {"Si11": 0.43, "C12": -0.81, "H145": -0.06, "H146": 0.23, "mean of all atoms": 0.04}, "gap_eV": {"r²SCAN+rVV10": 0.61, "HSE06-D3(BJ)": 0.98}, "band_edges_from_the_vacuum_eV": {"r²SCAN+rVV10": {"highest_filled": -5.26, "lowest_empty": -4.65}, "HSE06-D3(BJ)": {"highest_filled": -5.42, "lowest_empty": -4.44}}, "dipole_e_Å": -0.21}, {"state": "the path's start", "is": "a minimum", "energy_eV": 0.0, "lengths_Å": {"H145–H146": 2.67, "Si11–H145": 1.49, "C12–H146": 1.1, "C12–H145": 2.77}}, {"state": "the saddle", "is": "a saddle", "energy_eV": 2.78, "lengths_Å": {"H145–H146": 0.91, "Si11–H145": 1.74, "C12–H146": 1.79, "C12–H145": 2.56}, "angles_deg": {"Si11–H145–H146": 74, "C12–H146–H145": 140}, "imaginary_wavenumber_per_cm": 987, "stiff_vibrations_per_cm": [1562, 2178], "bonded_neighbours_Å": {"Si11": "H146 1.73, H145 1.74, C12 1.89, Si23 2.37, Si27 2.37", "C12": "Si28 1.86, Si24 1.86, Si11 1.89", "H145": "H146 0.91, Si11 1.74", "H146": "H145 0.91, Si11 1.73"}, "loewdin_charges_e": {"Si11": 0.57, "C12": -0.95, "H145": 0.03, "H146": 0.21, "mean of all atoms": 0.04}, "gap_eV": {"r²SCAN+rVV10": 0.58, "HSE06-D3(BJ)": 0.96}, "dipole_e_Å": -0.17}, {"state": "the path's end", "is": "a minimum", "energy_eV": 2.15, "lengths_Å": {"H145–H146": 0.74, "Si11–H145": 3.27, "C12–H146": 3.74, "C12–H145": 4.23}, "stiff_vibrations_per_cm": [4394], "bonded_neighbours_Å": {"Si11": "C12 1.80, Si23 2.35, Si27 2.35", "C12": "Si11 1.80, Si24 1.87, Si28 1.87", "H145": "H146 0.74", "H146": "H145 0.74"}, "loewdin_charges_e": {"Si11": 0.49, "C12": -0.86, "H145": 0.05, "H146": 0.04, "mean of all atoms": 0.04}, "gap_eV": {"r²SCAN+rVV10": 0.55, "HSE06-D3(BJ)": 0.94}, "dipole_e_Å": -0.23}, {"state": "the surface after the step", "is": "a minimum", "bonded_neighbours_Å": {"Si11": "C12 1.80, Si27 2.36, Si23 2.36", "C12": "Si11 1.80, Si28 1.87, Si24 1.87"}, "loewdin_charges_e": {"Si11": 0.49, "C12": -0.85, "mean of all atoms": 0.04}, "gap_eV": {"r²SCAN+rVV10": 0.55, "HSE06-D3(BJ)": 0.94}, "band_edges_from_the_vacuum_eV": {"r²SCAN+rVV10": {"highest_filled": -5.27, "lowest_empty": -4.72}, "HSE06-D3(BJ)": {"highest_filled": -5.44, "lowest_empty": -4.5}}, "dipole_e_Å": -0.26}, {"state": "the leaving gas", "is": "a molecule of H₂", "lengths_Å": {"H145–H146": 0.74}, "stiff_vibrations_per_cm": [4429], "bonded_neighbours_Å": {"H145": "H146 0.74", "H146": "H145 0.74"}, "loewdin_charges_e": {"H145": 0.04, "H146": 0.04, "mean of all atoms": 0.04}, "homo_lumo_gap_eV": {"r²SCAN+rVV10": 10.91, "HSE06-D3(BJ)": 11.49}}]}, "structures": {"about": "Positions in Å of the reacting groups and the atoms that hold them, with the vacuum along +z. The slab is periodic in its plane, so two bonded atoms may be printed a cell apart. The minima and saddles are r²SCAN+rVV10's.", "the path's start": "Si11 8.78 7.69 14.83; C12 10.75 7.69 14.59; Si23 7.87 5.74 13.79; Si24 11.33 6.04 13.73; Si27 7.87 9.63 13.79; Si28 11.33 9.34 13.73; H145 8.57 7.69 16.30; H146 11.15 7.69 15.61", "the saddle": "Si11 8.83 7.69 14.50; C12 10.72 7.69 14.43; Si23 7.86 5.65 13.78; Si24 11.36 6.07 13.78; Si27 7.86 9.73 13.78; Si28 11.36 9.31 13.78; H145 8.90 7.69 16.24; H146 9.77 7.68 15.95", "the path's end": "Si11 8.86 7.69 14.41; C12 10.66 7.69 14.33; Si23 7.86 5.64 13.80; Si24 11.34 6.04 13.77; Si27 7.86 9.73 13.80; Si28 11.34 9.33 13.77; H145 7.89 7.55 17.54; H146 8.64 7.56 17.48"}, "run_times": ["relaxations with the learned potential PET-MAD and D3(BJ) (146 atoms): 62 s on 8 vCPUs (AMD EPYC).", "r²SCAN+rVV10 relaxation in our DFT code, with the learned potential PET-MAD choosing the steps, 6 runs (144 to 146 atoms): 83 to 158 s each on 16 vCPUs (AMD EPYC).", "r²SCAN+rVV10 single point in our DFT code, with a search for lower electronic states, 10 runs (144 to 146 atoms): 143 to 334 s each on 16 vCPUs (AMD EPYC, Intel Xeon).", "search for the step's paths with the learned potential PET-MAD and D3(BJ) (146 atoms): 1,059 s on 16 vCPUs (Intel Xeon).", "r²SCAN+rVV10 search for saddles and their ends in our DFT code, with the learned potential PET-MAD choosing the steps (146 atoms): 1,303 s on 16 vCPUs (AMD EPYC).", "r²SCAN+rVV10 relaxation of a molecule in our DFT code, with the learned potential PET-MAD choosing the steps (2 atoms): 19 s on 8 vCPUs (AMD EPYC).", "r²SCAN+rVV10 single point of a molecule in our DFT code, with a search for lower electronic states (2 atoms): 18 s on 8 vCPUs (Intel Xeon).", "rev-vdW-DF2 single point of a molecule in our DFT code, with a search for lower electronic states (2 atoms): 14 s on 8 vCPUs (Intel Xeon).", "RPBE single point of a molecule in our DFT code, with a search for lower electronic states (2 atoms): 8 s on 8 vCPUs (Intel Xeon).", "HSE06-D3(BJ) single point of a molecule in our DFT code, with a search for lower electronic states (2 atoms): 14 s on 8 vCPUs (Intel Xeon).", "rev-vdW-DF2 single point in our DFT code, with a search for lower electronic states (146 atoms): 87 s on 16 vCPUs (Intel Xeon).", "RPBE single point in our DFT code, with a search for lower electronic states (146 atoms): 63 s on 16 vCPUs (AMD EPYC).", "HSE06-D3(BJ) single point in our DFT code, with a search for lower electronic states (146 atoms): 22 s on one H200.", "rev-vdW-DF2 single points on 3 structures in our DFT code, with a search for lower electronic states (146 atoms): 341 s on 16 vCPUs (Intel Xeon).", "RPBE single points on 3 structures in our DFT code, with a search for lower electronic states (146 atoms): 253 s on 16 vCPUs (Intel Xeon).", "HSE06-D3(BJ) single points on 3 structures in our DFT code, with a search for lower electronic states (146 atoms): 79 s on one H200.", "r²SCAN+rVV10 force constants by finite differences in our DFT code, 4 runs (144 to 146 atoms): 595 to 671 s each on 16 vCPUs (AMD EPYC, Intel Xeon).", "r²SCAN+rVV10 force constants by finite differences in our DFT code (2 atoms): 32 s on 8 vCPUs (Intel Xeon)."]}